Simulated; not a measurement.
{"formula": "SmPdSb", "space_group": "P6_3/mmc", "property": "electric field gradients and quadrupole couplings", "method": {"name": "r²SCAN", "program": "our DFT code", "known_error": "In our tests on 74 crystals, 83 quadrupole couplings of various elements lay typically 10% from the measured ones, and within 25% four times in five, though small ones can be far off."}, "notes": ["The gradients are for atoms at rest. Vzz is the tensor's principal value of largest size. A coupling is the size of eQVzz/h, for the isotope's tabulated quadrupole moment Q (Stone, IAEA, INDC(NDS)-0833, 2021).", "Spin–orbit coupling is left out, which can move the gradients at and beside Sb. In our tests it moved some heavy elements' by next to nothing, and Bi's in Bi₂Se₃ by over half.", "The gradient at Pd is what is left of large parts that cancel. In our repeats of gradients over 0.3 × 10²¹ V/m² that passed our other checks, our DFT code's and VASP's sizes differed by over a quarter at 3 of 36 sites of Pd and 12 of 55 of Pt.", "In our tests on five metals of lanthanides with 4f in the core, each relaxed in both codes, our DFT code's and VASP's gradients at atoms other than the lanthanide and Pt differed by up to a quarter, and small ones and their asymmetries by more.", "Any hyperfine field from the 4f moments of Sm is left out.", "The remaining notes are on the crystal's structure and ground state.", "A real form can lie above another if it is made at high pressure or temperature. DFT can also misrank two forms, as r²SCAN puts rutile above anatase, and hcp Co above bcc.", "Sm is calculated as trivalent, with its 4f electrons held in the core, so their moment and levels are left out. Its PAW file is pslibrary's, regenerated with an added f projector that was set by agreement with VASP.", "The ground state's values with spin–orbit coupling are our DFT code's without it, plus the changes that VASP finds in r²SCAN, since our DFT code can't add it with our PAW files that hold 4f electrons in the core."], "caution": "Some of these results are doubtful; see the notes after them.", "values": {"sites": {"Sm": {"Vzz_1e21_V_per_m2": null}, "Pd": {"Vzz_1e21_V_per_m2": 10.5, "asymmetry": 0.0, "isotope": "105Pd", "quadrupole_coupling_size_MHz": 168, "highest_NQR_line_MHz": 50.4}, "Sb": {"Vzz_1e21_V_per_m2": -7.43, "asymmetry": 0.0, "Vzz_axis": "along c", "isotope": "121Sb", "quadrupole_coupling_size_MHz": 97.5, "highest_NQR_line_MHz": 29.3}}}, "structure": {"cell": {"a": 4.563, "c": 7.886}, "sites": [["Sm", "2a", 0, 0, 0], ["Pd", "2c", "1/3", "2/3", 0.25], ["Sb", "2d", "1/3", "2/3", 0.75]], "relaxed_in": "r²SCAN", "starting_structure": "a calculated one from the Materials Project"}, "ground_state": {"method": "r²SCAN", "program": "our DFT code", "energy_above_hull_meV_per_atom": 73, "magnetic_order_without_4f_moments": "none"}, "notes_on_the_results": {"notes": ["In 10²¹ V/m², Vzz comes out as −0.69 (asymmetry 0.00) at Sm. That isn't given as a value, since the 4f electrons are frozen as a round shell, which leaves out their own gradient.", "By Löwdin's projections, Sb's p orbital along the axis of Vzz holds 1.37 electrons, and the two across it 1.25 each on average. These counts move charge from anions to cations, so they compare only between sites with like neighbours, and to about 0.03 electron. In our tests an imbalance of under 0.2 electron followed the gradient poorly.", "At Pd, a coarser mesh of k-points may change the gradient by up to a quarter, or by 0.04 × 10²¹ V/m² where it is small.", "The remaining notes are on the crystal's structure and ground state.", "The crystal lies 73 meV per atom above another structure of this formula, one built by analogy with a form of YPdSb, in space group F-43m."]}, "run_times": {"this_property": ["Our DFT code, r²SCAN single point with electric field gradients (6 atoms, 3,564 k-points): 10 s on 16 vCPUs (AMD EPYC).", "Our DFT code, r²SCAN single point with electric field gradients (6 atoms, 1,568 k-points): 19 s on 4 vCPUs (AMD EPYC).", "Our DFT code, r²SCAN single point (6 atoms, 847 k-points): 16 s on 4 vCPUs (AMD EPYC).", "Together these used 5.0 vCPU-minutes."]}}